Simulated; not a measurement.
{"formula": "Na2Zn(SeO4)2·2H2O", "space_group": "P-1", "property": "lattice thermal conductivity", "of": {"temperature_K": 300}, "method": {"name": "the phonons' Boltzmann equation with three-phonon, four-phonon and isotope scattering, and wave-like tunnelling between branches, on forces from r²SCAN", "program": "The DFT code, and phono3py 4.13, with our own scripts for the force constants, the four-phonon rates and the isotopes' scattering", "known_error": "In our test of r²SCAN near 300 K on 7 crystals with such strongly damped phonons, it was typically a factor of 1.4 from the measured value, and mostly too low. None of those was a metal or a magnet, or held hydrogen. Our first tests had four-phonon rates from the quartic constants alone. With this record's method, on r²SCAN's or r²SCAN+rVV10's forces from the DFT code, 68 crystals' conductivities near 300 K lay a median of 12% above their measured values, and missed them by a factor of 1.3 on average. Most of those have no molecular ion."}, "notes": ["The conductivity is a mean over directions, for the perfect lattice as it is at 0 K, whether or not that survives to this temperature.", "The force constants were fitted to the forces in 142 randomly displaced supercells, with Born charges found by perturbation theory with r²SCAN.", "The strongest bonds set the cubic forces' share, which says little of a loosely held atom.", "The carriers' medians are weighted by the heat that each mode carries, and that of the free path needn't be the product of the other two. These medians follow whichever modes still carry the heat, so more scattering can raise them.", "Branches are counted from the lowest at each wavevector.", "The phonons' mesh has 343 wavevectors, and a listed mode's share of the heat is that of all its equivalent wavevectors together. The modes nearest Γ also stand for the longer waves that the mesh misses, so their shares, and those of the lowest frequencies, depend on the mesh. The four-phonon rates are sampled at random, so the lifetime and share of a mode that is scattered mostly that way can be far off.", "Tunnelling between branches is in the conductivity, and is left out of the shares of the heat and of the medians.", "Hydrogen's zero-point motion is large, and its effect on the force constants is left out. In our test, r²SCAN gave LiH 1.5 times its measured conductivity, and NaH 3 times a pressed pellet's.", "An element's sites are numbered in the order in which the structure lists them.", "Wavevectors q are in the reciprocal axes of the conventional cell.", "The remaining notes are on the crystal's structure and ground state.", "The gap in r²SCAN is typically 20 to 30% too narrow, by our tests."], "caution": "Some of these results are doubtful; see the notes after them.", "values": {"conductivity_W_per_m_K": 1.7, "conductivity_by_axis_W_per_m_K": {"a": 2.1, "b": 1.6, "c": 1.2}, "principal_conductivities_W_per_m_K": [1.2, 1.8, 2.1], "isotopically_pure_conductivity_W_per_m_K": 1.7, "conductivity_in_100_nm_grains_W_per_m_K": 1.5, "conductivity_by_axis_within_one_100_nm_grain_W_per_m_K": {"a": 1.9, "b": 1.5, "c": 1.1}, "frequency_below_which_heat_is_carried_in_100_nm_grains_cm-1": {"50%": 62, "90%": 176}, "percent_of_heat_by_the_lowest_three_branches_in_100_nm_grains": 72, "lattice_thermal_diffusivity_mm2_per_s": 0.67, "isochoric_heat_capacity_MJ_per_m3_K": 2.5, "heat_carriers": {"median_free_path_nm": 7.5, "median_speed_km_per_s": 2.4, "median_lifetime_ps": 3.0, "percent_of_heat_capacity_that_carries_half_the_heat": 1.3}, "frequency_below_which_heat_is_carried_cm-1": {"50%": 57, "90%": 162}, "percent_of_heat_by_frequency_cm-1": {"0 to 50": 39, "50 to 100": 42, "100 to 150": 8, "150 to 200": 3, "200 to 250": 1, "250 to 300": 1, "300 to 350": 0, "over 350": 5}, "percent_of_heat_by_branch": {"1": 27, "2": 26, "3": 22, "4": 4, "5": 2, "6": 2, "7 to 57": 17}, "modes_that_carry_the_most_heat": [{"branch": 3, "at": "q = (1/7, −1/7, 0)", "equivalent_wavevectors": 2, "frequency_cm-1": 53, "speed_km_per_s": 4.9, "lifetime_ps": 4.9, "percent_of_heat": 2.1}, {"branch": 1, "at": "q = (1/7, −1/7, 0)", "equivalent_wavevectors": 2, "frequency_cm-1": 23, "speed_km_per_s": 2.5, "lifetime_ps": 18, "percent_of_heat": 2.1}, {"branch": 3, "at": "q = (0, 0, 1/7)", "equivalent_wavevectors": 2, "frequency_cm-1": 35, "speed_km_per_s": 4.8, "lifetime_ps": 6.4, "percent_of_heat": 2.0}, {"branch": 3, "at": "q = (0, 1/7, −1/7)", "equivalent_wavevectors": 2, "frequency_cm-1": 42, "speed_km_per_s": 4.4, "lifetime_ps": 5.8, "percent_of_heat": 1.8}, {"branch": 3, "at": "q = (0, 1/7, 0)", "equivalent_wavevectors": 2, "frequency_cm-1": 45, "speed_km_per_s": 4.7, "lifetime_ps": 4.8, "percent_of_heat": 1.8}, {"branch": 3, "at": "q = (1/7, 0, −1/7)", "equivalent_wavevectors": 2, "frequency_cm-1": 47, "speed_km_per_s": 4.7, "lifetime_ps": 4.6, "percent_of_heat": 1.7}, {"branch": 3, "at": "q = (1/7, 0, 0)", "equivalent_wavevectors": 2, "frequency_cm-1": 46, "speed_km_per_s": 4.9, "lifetime_ps": 3.9, "percent_of_heat": 1.7}, {"branch": 3, "at": "q = (1/7, −1/7, 1/7)", "equivalent_wavevectors": 2, "frequency_cm-1": 57, "speed_km_per_s": 4.4, "lifetime_ps": 5.6, "percent_of_heat": 1.6}], "heat_capacity_weighted_anharmonic_linewidth_percent_of_frequency": 4.4, "that_linewidth_without_four_phonon_scattering_percent": 2.9, "cubic_forces_at_classical_thermal_displacements_percent_of_harmonic": 19, "four_phonon_percent_of_heat_carrying_phonons_scattering": 19, "tunnelling_percent_of_conductivity": 25}, "structure": {"cell": {"a": 5.543, "b": 5.935, "c": 7.137, "alpha": 108.23, "beta": 98.67, "gamma": 107.84}, "sites": [["Na", "2i", 0.3435, 0.7195, 0.25], ["Zn", "1a", 0, 0, 0], ["H", "2i", 0.0805, 0.1536, 0.7026], ["H", "2i", 0.1407, 0.124, 0.3893], ["Se", "2i", 0.3291, 0.6639, 0.7597], ["O", "2i", 0.0713, 0.9599, 0.271], ["O", "2i", 0.0819, 0.6595, 0.8664], ["O", "2i", 0.2847, 0.3635, 0.6277], ["O", "2i", 0.3486, 0.8297, 0.6155], ["O", "2i", 0.3994, 0.229, 0.0509]], "relaxed_in": "r²SCAN", "starting_structure": "a measured one from the Crystallography Open Database"}, "ground_state": {"method": "r²SCAN", "program": "dft", "energy_above_hull_meV_per_atom": 0, "magnetic_order": "none"}, "notes_on_the_results": {"notes": ["The isotopes' scattering is by Tamura's formula, with each atom's density of modes from our own sum over 17,543 wavevectors, in place of phono3py's widths.", "The four-phonon rates are our own sum of the golden rule. Beside the quartic constants, their amplitude has the cubic ones in second order, which cancel much of the quartic term where stiff bonds swing. Here four-phonon scattering still gives much of the mean linewidth. Small errors in the fitted constants can spoil that cancellation, so the linewidth may be too high, and the conductivity too low.", "Resonances, which the three-phonon rates already count, are subtracted from the four-phonon ones, and a rate that then falls below zero is set to zero.", "The direction of the lowest principal value lies 14° from c.", "The conductivity would be 20% higher without four-phonon scattering, and 1% higher in the relaxation-time approximation.", "Our own correction for the longest sound waves, which phono3py's mesh samples poorly, gives 11% of the conductivity.", "The grains' walls are taken to scatter every phonon. The conductivity in grains includes 0.41 W/(m K) of tunnelling, which was calculated again with the walls' scattering added to the modes' widths. The values by axis within one grain include tunnelling.", "Tunnelling isn't calculated again for the mean values without four-phonon scattering and with one isotope of each element, but is held at 0.41 W/(m K).", "By the fitted force constants, the lowest optical mode at Γ is 83 cm⁻¹, with 44% of its kinetic energy on O (14% on O3 and 10% on O2), 44% on Se and 11% on Na; and the lowest mode of the waves that double the cell, at q = (0, 1/2, 0), is 42 cm⁻¹, with 42% of its kinetic energy on O (23% on O5 and 13% on O2), 27% on Se and 23% on Zn. A mode can be low because its atoms are heavy, so these shares needn't show which atom is held most loosely.", "At 300 K its phonons are strongly damped. Heat then also shifts their frequencies, which is left out, and can change the value by a third or more.", "A separate calculation of its harmonic spectrum, by frozen waves, found no imaginary mode at its own wavevectors."]}, "run_times": {"this_property": ["Drawing of randomly displaced supercells: 4 s on 4 vCPUs (AMD EPYC).", "r²SCAN single point, 118 runs: from 8 s (57 atoms, 2×2×2 k-mesh) to 22 s (95 atoms, 6 k-points) on 16 vCPUs, summing to 23 min.", "r²SCAN single point, 28 runs: from 14 s (57 atoms, 4 k-points) to 31 s (76 atoms, 4 k-points) on 4 vCPUs (AMD EPYC), summing to 9.5 min.", "r²SCAN DFPT permittivity and Born charges with their ground state (19 atoms, 48 k-points, further k-points of its own for the field's response): 13 s on 16 vCPUs (Intel Xeon).", "phono3py and our own script, phonon Boltzmann transport with three-phonon scattering and randomly sampled four-phonon processes, after a fit of force constants to given forces (19 atoms, 343 three-phonon q-points): 24 min on 16 vCPUs (AMD EPYC).", "Together these used 13 vCPU-hours."]}}